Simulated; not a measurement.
{"material": "amorphous SiO₂/largely crystalline HfO₂ with an oxide layer of 50% Ca and 50% Mg", "family": "dipole layers between amorphous silica and largely crystalline hafnia", "design": {"dopant": "Mg", "codopant": "Ca", "share": 50}, "added_cations_1e14_per_cm2": {"Ca": 3.63, "Mg": 3.63}, "method": "Learned potentials made this structure. NEP89 quenched the two films, and PET-MAD relaxed them, and then, with every mass set to 25 u, melted the middle of the stack at 5000 K, held it at 3200 K for 4.5 ps, cooled it to 1400 K in 9 ps and then to 100 K, and relaxed it. r²SCAN at 500 eV (PAW, Γ point, dipole correction) then relaxed it for up to 12 steps, towards 0.12 eV/Å. Atoms tagged 0 stayed where the potentials put them, and those tagged 2 moved as one body. The undoped stacks' and crystalline oxides' values were calculated beforehand in the DFT code, with the same PAW files. A threshold shift is the vacuum step of a blank, which is the same stack with a layer of HfO₂, less this stack's.", "check_against_measurements": "This method missed its check: for six elements, differences between mean shifts were 0.32 V off, where 0.25 was allowed and predicting no change gives 0.44. That supports a large change's direction, and not its size. The other quantities are unchecked. No measured shift was compared for Ca.", "limits": "There is no silicon channel, gate metal or fixed charge, and the layer was put at the interface by hand. The potentials have no explicit long-range electrostatics. PET-MAD's energies favour large dipoles more than r²SCAN's do, so it probably exaggerates differences between layers. The slab's free faces can set its gap. The melt's height is fixed by an assumed volume for each oxide, which the added thickness mostly repeats.", "note": "This is one small glass. Its step scatters from glass to glass by 0.6 to 1.2 V, depending on the layer, so only the mean of many is a prediction. A state's shares are as the DFT code divides it among the atoms, and another division would give other shares.", "zero_of_the_shifts": "The blank only adds HfO₂ to HfO₂, which should shift nothing, yet its vacuum step lies 0.26 ± 0.05 V from that of the stack with no layer, for an unknown cause. So the zero of these shifts is unsure by about that much, and those from the blank were mostly more negative than the measured ones.", "threshold_shift_of_all_cells_V": {"mean": -0.598, "standard_error": 0.076, "cells": 128, "mean_from_the_stack_with_no_layer": -0.333}, "r2SCAN": {"vacuum_step_hafnia_less_silica_eV": -0.375, "slab_gap_eV": 4.083, "highest_filled_state_shares": {"O": 0.95, "Si": 0.04, "Hf": 0.0, "Ca": 0.01, "Mg": 0.0}, "lowest_empty_state_shares": {"O": 0.6, "Si": 0.06, "Hf": 0.23, "Ca": 0.06, "Mg": 0.05}, "threshold_shift_V": -1.302, "largest_force_left_eV_per_angstrom": 0.089, "dopants": {"Ca": {"effective_coordination_number": 5.04, "oxygen_bond_angstrom": 2.351, "share_of_its_oxygens_on_Si": 0.43, "share_of_its_oxygens_on_Hf": 0.67}, "Mg": {"effective_coordination_number": 4.24, "oxygen_bond_angstrom": 2.027, "share_of_its_oxygens_on_Si": 0.62, "share_of_its_oxygens_on_Hf": 0.56}}, "Si_O_Si_bridges": 41, "oxygens_on_one_Si": 14, "O_O_bonds": 0}, "structure_from_the_learned_potentials": {"cell_angstrom": [10.5, 10.5, 28.0], "elements": "O O O O Si O O Si Si Si O O Si O O O O Si Si O O O O O Si Si O Si O O O O O Si Si Si O Si Si Si Si O O O O O O Si O O O O O O O O O O Si Si Si O O Si O O Si O O O Si O O O Hf O O Hf O O O Hf O O Hf O Hf Hf O O O O Hf Hf Hf O O O Hf Hf O O O O O O O Hf Hf Hf Hf O O Hf Hf O O O O Hf O O Hf Hf O Hf O Hf O O O Hf O O O O O O Hf O O O O O Ca Ca O Mg O Mg O O Ca O O Mg Ca O O Mg", "tags": "0100101111100111011011101001101010000000011100100110101000010000011011102121121212222122211211122112222222111111122211111211211212121212222212111111111111111111", "positions_angstrom": [[6.782, 2.084, 7.355], [8.941, 8.191, 10.764], [2.41, 1.189, 8.152], [6.141, 0.869, 5.115], [2.386, 5.076, 13.151], [6.708, 7.78, 6.384], [5.568, 6.653, 12.168], [9.174, 1.1, 11.778], [10.164, 5.183, 9.692], [5.748, 7.981, 11.22], [3.672, 0.686, 10.327], [4.824, 8.987, 5.236], [7.979, 6.825, 6.802], [3.899, 9.361, 14.249], [4.58, 5.743, 10.113], [0.6, 6.259, 10.394], [10.348, 5.186, 8.037], [2.932, 1.94, 9.524], [8.153, 7.264, 9.659], [9.706, 1.882, 7.758], [9.121, 10.126, 12.507], [6.748, 8.967, 12.071], [8.515, 5.713, 9.902], [5.014, 4.557, 7.552], [3.091, 9.649, 10.468], [10.426, 5.354, 6.422], [1.465, 5.712, 5.97], [1.344, 2.556, 12.091], [2.253, 9.205, 9.152], [2.702, 5.34, 8.247], [9.937, 3.709, 10.221], [10.083, 3.88, 5.865], [1.738, 2.292, 10.552], [9.359, 0.531, 8.592], [7.016, 2.098, 5.742], [4.957, 0.007, 5.843], [5.346, 5.989, 5.294], [6.513, 0.741, 8.212], [1.21, 9.049, 7.875], [5.143, 7.518, 5.903], [9.977, 2.309, 6.211], [6.58, 7.568, 9.881], [7.829, 1.844, 12.224], [1.267, 4.122, 12.498], [9.336, 6.486, 5.926], [7.905, 10.429, 8.23], [2.072, 9.41, 11.708], [2.366, 6.455, 7.12], [0.948, 1.643, 5.876], [4.399, 8.711, 10.754], [6.308, 1.36, 9.706], [7.331, 5.355, 6.991], [2.034, 6.622, 13.104], [8.602, 1.874, 5.402], [3.824, 3.294, 9.376], [1.222, 7.476, 7.666], [6.362, 3.542, 5.342], [3.753, 7.246, 6.766], [2.174, 0.802, 6.556], [5.099, 5.194, 11.586], [5.979, 4.816, 6.272], [10.334, 9.829, 8.151], [5.356, 10.391, 7.441], [4.13, 4.898, 8.868], [1.809, 9.721, 6.528], [3.841, 4.674, 12.494], [4.185, 10.114, 15.633], [3.577, 0.885, 5.736], [9.353, 0.91, 10.168], [6.104, 3.99, 11.352], [8.358, 8.727, 12.197], [8.545, 7.534, 8.121], [7.604, 5.577, 21.058], [9.372, 1.653, 19.191], [2.352, 6.696, 21.355], [9.743, 7.855, 16.613], [2.304, 1.708, 19.256], [9.354, 1.444, 21.356], [0.638, 1.696, 17.207], [7.602, 8.103, 20.866], [5.788, 4.076, 18.918], [4.102, 4.112, 22.455], [4.094, 2.856, 20.872], [5.852, 8.068, 22.818], [2.352, 1.447, 21.356], [5.734, 6.696, 19.166], [5.854, 6.694, 21.35], [4.101, 9.361, 22.453], [2.355, 5.262, 22.885], [7.699, 1.616, 17.171], [8.065, 9.723, 18.162], [0.599, 8.102, 20.869], [7.499, 7.924, 18.712], [9.758, 8.845, 14.944], [4.111, 2.771, 18.765], [5.855, 5.26, 22.878], [0.6, 2.853, 20.874], [5.683, 9.14, 18.731], [6.181, 0.33, 17.818], [5.853, 1.445, 21.355], [9.353, 2.817, 22.826], [2.35, 8.069, 22.824], [5.852, 0.009, 22.881], [2.353, 0.011, 22.882], [4.102, 0.33, 21.063], [7.602, 2.853, 20.871], [2.46, 1.911, 13.141], [5.854, 5.327, 17.405], [7.695, 3.077, 18.685], [0.612, 3.094, 18.672], [4.12, 7.862, 18.53], [4.147, 6.444, 17.009], [5.347, 2.212, 13.738], [0.602, 9.358, 22.454], [7.603, 9.357, 22.452], [9.353, 0.007, 22.883], [4.232, 3.679, 16.585], [1.518, 6.802, 16.823], [0.682, 9.737, 18.029], [9.564, 0.49, 17.489], [9.35, 4.17, 18.828], [7.603, 0.328, 21.064], [2.425, 5.02, 16.845], [3.752, 2.672, 14.681], [9.352, 8.066, 22.821], [0.563, 7.819, 18.346], [2.349, 7.237, 19.215], [7.604, 4.111, 22.451], [6.056, 1.668, 19.297], [9.351, 5.26, 22.88], [2.657, 4.578, 14.716], [0.603, 4.109, 22.458], [2.544, 4.168, 18.657], [5.851, 2.82, 22.823], [0.633, 4.264, 16.928], [0.603, 0.326, 21.063], [0.604, 5.575, 21.065], [2.351, 2.82, 22.828], [9.354, 6.694, 21.352], [4.094, 8.105, 20.869], [9.336, 7.031, 19.127], [4.101, 5.579, 21.064], [4.261, 1.073, 17.747], [8.807, 7.837, 13.46], [7.326, 1.446, 14.727], [9.219, 5.528, 16.967], [3.164, 0.934, 15.503], [1.208, 7.562, 11.59], [3.553, 9.196, 16.898], [5.935, 2.015, 11.652], [5.761, 0.001, 15.818], [9.094, 0.104, 15.509], [7.822, 3.397, 9.844], [10.486, 1.762, 12.453], [7.2, 6.807, 17.102], [2.291, 10.347, 13.477], [2.676, 7.682, 15.056], [7.396, 4.178, 16.882], [1.081, 9.164, 14.472], [2.262, 0.506, 17.611]]}, "structure_after_r2SCAN": {"cell_angstrom": [10.5, 10.5, 28.0], "elements": "O O O O Si O O Si Si Si O O Si O O O O Si Si O O O O O Si Si O Si O O O O O Si Si Si O Si Si Si Si O O O O O O Si O O O O O O O O O O Si Si Si O O Si O O Si O O O Si O O O Hf O O Hf O O O Hf O O Hf O Hf Hf O O O O Hf Hf Hf O O O Hf Hf O O O O O O O Hf Hf Hf Hf O O Hf Hf O O O O Hf O O Hf Hf O Hf O Hf O O O Hf O O O O O O Hf O O O O O Ca Ca O Mg O Mg O O Ca O O Mg Ca O O Mg", "tags": "0100101111100111011011101001101010000000011100100110101000010000011011102121121212222122211211122112222222111111122211111211211212121212222212111111111111111111", "positions_angstrom": [[6.782, 2.084, 7.355], [8.925, 8.268, 10.653], [2.41, 1.189, 8.152], [6.141, 0.869, 5.115], [2.406, 5.074, 12.966], [6.708, 7.78, 6.384], [5.577, 6.658, 12.143], [9.17, 1.11, 11.745], [10.156, 5.22, 9.688], [5.732, 7.996, 11.199], [3.674, 0.708, 10.315], [4.824, 8.987, 5.236], [7.979, 6.825, 6.802], [3.953, 9.339, 13.946], [4.609, 5.78, 10.066], [0.569, 6.33, 10.352], [10.348, 5.186, 8.037], [2.932, 1.947, 9.505], [8.129, 7.27, 9.639], [9.706, 1.882, 7.758], [9.124, 10.124, 12.447], [6.744, 8.99, 12.015], [8.503, 5.728, 9.899], [5.014, 4.557, 7.552], [3.094, 9.668, 10.424], [10.426, 5.354, 6.422], [1.465, 5.712, 5.97], [1.294, 2.594, 11.961], [2.306, 9.204, 9.091], [2.702, 5.34, 8.247], [9.947, 3.746, 10.23], [10.083, 3.88, 5.865], [1.662, 2.276, 10.429], [9.359, 0.531, 8.592], [7.016, 2.098, 5.742], [4.957, 0.007, 5.843], [5.346, 5.989, 5.294], [6.513, 0.741, 8.212], [1.21, 9.049, 7.875], [5.143, 7.518, 5.903], [9.977, 2.309, 6.211], [6.555, 7.567, 9.855], [7.819, 1.858, 12.136], [1.252, 4.17, 12.314], [9.336, 6.486, 5.926], [7.905, 10.429, 8.23], [2.021, 9.463, 11.608], [2.366, 6.455, 7.12], [0.948, 1.643, 5.876], [4.384, 8.72, 10.735], [6.293, 1.358, 9.689], [7.331, 5.355, 6.991], [2.118, 6.627, 12.91], [8.602, 1.874, 5.402], [3.825, 3.306, 9.393], [1.222, 7.476, 7.666], [6.362, 3.542, 5.342], [3.753, 7.246, 6.766], [2.174, 0.802, 6.556], [5.141, 5.206, 11.519], [5.979, 4.816, 6.272], [10.334, 9.829, 8.151], [5.356, 10.391, 7.441], [4.13, 4.898, 8.868], [1.809, 9.721, 6.528], [3.867, 4.628, 12.354], [4.254, 10.087, 15.331], [3.577, 0.885, 5.736], [9.375, 0.924, 10.148], [6.164, 4.023, 11.272], [8.35, 8.739, 12.098], [8.545, 7.534, 8.121], [7.638, 5.521, 20.691], [9.416, 1.62, 18.847], [2.386, 6.64, 20.987], [9.726, 7.882, 16.377], [2.348, 1.642, 18.886], [9.388, 1.389, 20.989], [0.679, 1.655, 16.847], [7.636, 8.047, 20.499], [5.827, 4.045, 18.559], [4.136, 4.057, 22.087], [4.128, 2.8, 20.504], [5.886, 8.013, 22.45], [2.386, 1.392, 20.989], [5.78, 6.642, 18.799], [5.888, 6.639, 20.982], [4.135, 9.306, 22.085], [2.389, 5.206, 22.517], [7.739, 1.581, 16.868], [8.108, 9.691, 17.854], [0.633, 8.047, 20.501], [7.55, 7.877, 18.345], [9.782, 8.839, 14.705], [4.147, 2.723, 18.405], [5.889, 5.205, 22.511], [0.634, 2.798, 20.506], [5.738, 9.086, 18.395], [6.242, 0.273, 17.499], [5.887, 1.389, 20.987], [9.387, 2.762, 22.459], [2.384, 8.014, 22.457], [5.886, -0.047, 22.514], [2.387, -0.045, 22.515], [4.136, 0.274, 20.695], [7.636, 2.797, 20.503], [2.45, 1.96, 12.953], [5.885, 5.294, 17.04], [7.717, 3.053, 18.338], [0.642, 3.046, 18.325], [4.174, 7.821, 18.211], [4.167, 6.423, 16.657], [5.35, 2.216, 13.559], [0.636, 9.302, 22.086], [7.637, 9.302, 22.084], [9.387, -0.048, 22.516], [4.238, 3.641, 16.313], [1.482, 6.784, 16.508], [0.743, 9.704, 17.738], [9.621, 0.441, 17.192], [9.37, 4.128, 18.46], [7.637, 0.272, 20.697], [2.425, 5.031, 16.594], [3.747, 2.666, 14.468], [9.386, 8.01, 22.453], [0.591, 7.794, 18.072], [2.398, 7.14, 18.855], [7.638, 4.055, 22.084], [6.075, 1.629, 18.943], [9.386, 5.204, 22.513], [2.648, 4.564, 14.513], [0.637, 4.054, 22.09], [2.554, 4.115, 18.363], [5.886, 2.765, 22.455], [0.661, 4.227, 16.602], [0.637, 0.271, 20.696], [0.639, 5.519, 20.697], [2.385, 2.764, 22.461], [9.389, 6.638, 20.984], [4.128, 8.049, 20.501], [9.364, 6.962, 18.793], [4.136, 5.523, 20.696], [4.32, 1.038, 17.367], [8.832, 7.763, 13.272], [7.377, 1.548, 14.555], [9.261, 5.497, 16.597], [3.171, 0.865, 15.187], [1.172, 7.635, 11.548], [3.614, 9.157, 16.582], [5.913, 2.03, 11.575], [5.829, -0.041, 15.499], [9.124, 0.1, 15.234], [7.847, 3.403, 9.827], [10.46, 1.802, 12.411], [7.226, 6.766, 16.734], [2.295, 10.396, 13.358], [2.764, 7.666, 14.829], [7.414, 4.129, 16.498], [1.113, 9.109, 14.256], [2.303, 0.46, 17.256]]}, "run_times": ["melt and quench of 2 cells with the learned potential PET-MAD, 64 runs (160 atoms): 2,110 to 10,808 s each on 4 vCPUs (AMD EPYC, Intel Xeon).", "r²SCAN relaxation, 128 runs (160 atoms): 82 to 822 s each on 16 vCPUs (AMD EPYC, Intel Xeon).", "HSE06 single point, 4 runs (160 atoms): 378 to 899 s each on 16 vCPUs (AMD EPYC, Intel Xeon)."]}